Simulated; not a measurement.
{"film": "amorphous In–Ga–Zn oxide (In:Ga:Zn = 1:3:6)", "defect": "one H in an oxygen vacancy", "method": "Plane-wave PAW DFT in VASP 6.6.1, with the potentials In_d, Ga_d_GW, Zn, O and H, at 450 eV, in a periodic amorphous cell of about 72 metal atoms, made self-consistent at the one k-point (¼, ¼, ¼). Each run begins with a rough one in PBEsol, which in a charged cell gives a BRMIX warning, as it starts from neutral atoms. Every run is a single point at a structure that r²SCAN relaxed in our DFT code, in a cell that a learned potential had quenched. A defect's structure is a minimum from a search about one site. It needn't be the lowest there, nor its charge the stable one. The cell has one defect for about 100 O, and a uniform background cancels any charge. Its O are matched to the perfect film's by the least movement, which also names any vacant site, and a distance from the defect is from the nearest of that site and its H. r²SCAN and LAK are meta-GGAs, and HSE06 is a screened hybrid. A quadrupole coupling, as NMR sees it, is C_Q = eQV_zz/h, where V_zz is the largest principal value in size of the electric field gradient at the nucleus, with the atoms at rest and no spin. η is that tensor's asymmetry, from 0 to 1, and near 1 the sign of C_Q means little. Q is 2.85783 for ²H, −25.58 for ¹⁷O, 772 for ¹¹⁵In, 107 for ⁷¹Ga and 122 for ⁶⁷Zn, in mb (Pyykkö, Mol. Phys. 116, 1328, 2018), the last good to 8%. The cores are frozen, so their polarisation is left out. The atoms described are any H, any hydroxyl's O, the nearest metal to any H on metal and, where electrons are trapped, the nearby metal or pair of metals whose spheres gain most s electrons in r²SCAN. Beside an H, those must also match the metals that hold the electrons in our DFT code. If that leaves no O or no metal, the most changed one is added, which is that within 4 Å whose 1s level the defect moves most, up or down. In, Ga and Zn count as bonded to O within 2.65, 2.35 and 2.5 Å, and to H within 2.45, 2.2 and 2.25, and H to O within 1.3.", "film's_making": "The film is modelled by 8 cubic, periodic and stoichiometric cells of 154 atoms, with no surface and no hydrogen of their own. A learned potential cooled each from a melt, at 10 K/ps from 1,900 to 700 K, at no pressure. r²SCAN relaxed the cells to zero pressure, though a cube keeps a shear stress of about 1 GPa, and aged them: it put a vacancy (neutral, and +2) or a proton at each O, or a hydride beside each metal atom, relaxed, undid that and relaxed again, and kept any form that was over 0.04 eV lower with no O–O or metal–metal bond. A wider search can still find lower ones. A sputtered or ALD film isn't made so, and its structure may differ.", "known_errors": "Against PySCF's r²SCAN with all electrons in 11 small molecules, the gradients at In, Ga and Zn were on average 10 to 12% too small with the usual potentials, and 2 to 4% with semicore ones, which free the next s and p shells. With either they were about 4% too small at O, and 3% too large at H. In four cells of amorphous InGaZnO₄, semicore potentials raised In's by 10%, Ga's by 9% and Zn's by 4%. No value here is corrected for that. In five defects' cells with the usual potentials, a cutoff of 600 eV or four k-points moved an element's in r²SCAN by under 1% on average. No larger cell was tried, and no second code has repeated a film.", "lab_check": "Against seven measured couplings of Zn, Ga and O in crystalline oxides and hydroxides, r²SCAN's median miss was 20%, which misses our bar of 15%, LAK's 20% and HSE06's 18%. r²SCAN's were 20 to 26% too small at three Ga, 43% at the one Zn, and up to 17% too large at three O. With semicore potentials, which we tried afterwards, its median miss was 18%. We found none at In or H, or in a film.", "series": "Quadrupole couplings: single H atoms in oxygen vacancies in amorphous In–Ga–Zn oxide (In:Ga:Zn = 1:3:6)", "cell": {"name": "cell 1, site 138", "atoms_with_no_defect": "In7 Ga21 Zn42 O84", "side_Å": 12.53, "film's_density_g/cm³": 5.44}, "charge": "+1", "hydrogen_is": "H on metal", "metals_about_the_vacant_site_in_the_perfect_film": "Ga2Zn2", "atoms_within_4_Å_of_the_defect_or_described_below,_by_their_numbers_in_this_cell,_xyz_in_Å": "the vacant site: -0.06 0.01 0.28; H 153: 0.00 0.00 0.00; Ga 15: 1.37 -0.13 -0.90; Zn 69: -1.01 0.91 -1.38; Zn 50: -0.63 -2.16 1.31; O 126: 0.71 0.67 -2.46; O 134: -0.45 -0.76 2.94; O 108: 2.73 0.67 -0.04; O 86: 1.73 -1.77 -1.57; O 147: -2.19 -0.42 -2.04; Ga 25: -0.54 1.05 3.08; O 84: -1.97 1.61 2.01; O 123: -0.86 -2.97 -0.40; Zn 42: 2.41 1.24 1.76; O 145: -1.71 2.56 -0.92; O 74: 0.94 1.98 2.64; Zn 63: -3.14 0.02 1.46; O 130: -2.55 -1.84 1.68; Zn 39: -1.53 -2.26 -2.04; Zn 34: 1.36 -1.45 3.36; O 79: 1.00 -2.98 2.20; Zn 66: -1.88 3.23 0.86; Zn 48: 0.91 -1.26 -3.50", "nuclei": [{"nucleus": "²H of atom 153", "is": "an H on metal", "neighbours_(and_how_many_O_each_metal_has)": "Ga at 1.65 Å (3 O), Zn at 1.94 Å (3 O); nearest O at 2.65 and 2.81 Å", "C_Q_MHz": {"r²SCAN": 0.047, "LAK": 0.05, "HSE06": 0.048}, "η": {"r²SCAN": 0.56, "LAK": 0.55, "HSE06": 0.59}}, {"nucleus": "¹⁷O of atom 134", "is": "the most changed O within 4 Å", "neighbours_(and_how_many_O_each_metal_has)": "Ga at 1.82 Å (4 O), Zn at 1.98 Å (4 O), Zn at 2.16 Å (4 O), Zn at 2.19 Å (5 O)", "from_the_defect_Å": 2.8, "in_the_perfect_film": "Ga at 1.83 Å (4 O), Zn at 1.94 Å (4 O), Zn at 2.06 Å (5 O), Zn at 2.48 Å (5 O)", "moved_from_there_Å": 0.28, "in_the_perfect_film_in_r²SCAN": {"C_Q_MHz": 3.76, "η": 0.61}, "C_Q_MHz": {"r²SCAN": -3.0, "LAK": -2.85, "HSE06": -3.12}, "η": {"r²SCAN": 0.98, "LAK": 0.94, "HSE06": 0.98}}, {"nucleus": "⁷¹Ga of atom 15", "is": "the nearest metal to an H on metal", "neighbours": "O at 1.80, 1.81 and 1.87 Å; H at 1.65 Å; nearest metal Zn at 2.64 Å", "from_the_defect_Å": 1.65, "in_the_perfect_film": "O at 1.79, 1.82, 1.86 and 1.89 Å; nearest metal Zn at 2.77 Å", "moved_from_there_Å": 0.1, "in_the_perfect_film_in_r²SCAN": {"C_Q_MHz": 16.2, "η": 0.79}, "C_Q_MHz": {"r²SCAN": 15.3, "LAK": 15.4, "HSE06": 16.2}, "η": {"r²SCAN": 0.43, "LAK": 0.43, "HSE06": 0.44}}], "other_atoms_within_4_Å": {"columns": "the atom (and its neighbours), its distance from the defect in Å, C_Q in MHz in the perfect film in r²SCAN, the same here in r²SCAN, LAK and HSE06, and η here in r²SCAN", "rows": ["Zn 69 (3 O and 1 H, was 4 O) 1.94 27.2 35.5 35.8 36.0 0.62", "Zn 50 (4 O, was 5 O) 2.47 -14.0 41.4 42.3 41.9 0.16", "O 126 (GaZn3) 2.64 -3.15 -3.01 -2.78 -3.20 0.94", "O 108 (GaZn2) 2.81 4.76 4.95 4.55 5.16 0.48", "O 86 (InGaZn) 2.93 4.23 4.59 4.34 4.78 0.84", "O 147 (GaZn2) 3.02 5.36 5.55 5.21 5.74 0.48", "Ga 25 (4 O) 3.02 16.3 21.7 21.7 22.7 0.62", "O 84 (GaZn3) 3.04 -1.34 -2.99 -2.90 -3.10 0.85", "O 123 (Zn3) 3.12 3.58 4.70 4.37 4.82 0.15", "Zn 42 (4 O) 3.13 -17.0 -25.4 -25.5 -26.7 0.61", "O 145 (Zn3) 3.21 4.51 4.74 4.36 4.94 0.41", "O 74 (GaZn2) 3.23 4.50 4.95 4.61 5.13 0.59", "Zn 63 (4 O) 3.31 24.7 24.9 25.6 25.5 0.65", "O 130 (InZn3) 3.41 -2.29 2.61 2.47 2.75 0.91", "Zn 39 (4 O) 3.42 21.8 21.4 21.7 22.0 0.88", "Zn 34 (4 O) 3.70 -12.5 -12.2 -12.2 -12.5 0.69", "O 79 (Zn4) 3.71 3.15 2.31 2.20 2.40 0.75", "Zn 66 (4 O) 3.75 23.8 25.7 26.1 26.1 0.52", "Zn 48 (5 O) 3.83 -22.5 -24.5 -24.9 -25.8 0.18"]}, "run_times": ["r²SCAN ground state, with core levels and field gradients, in VASP, 2 runs (154 atoms): 414 to 744 s each on 16 vCPUs (AMD EPYC, Intel Xeon).", "LAK ground state, with core levels and field gradients, in VASP (154 atoms): 1,141 s on 16 vCPUs (Intel Xeon).", "HSE06 ground state, with core levels and field gradients, in VASP (154 atoms): 1,652 s on 16 vCPUs (Intel Xeon)."]}